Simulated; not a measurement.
{"formula": "ScAu", "space_group": "P2_1/m", "property": "electric field gradients and quadrupole couplings", "method": {"name": "r²SCAN", "program": "dft", "known_error": "These runs use's own PAW data, which differ from the ground state's."}, "notes": ["The gradients are for atoms at rest. Vzz is the tensor's principal value of largest size. A coupling is the size of eQVzz/h, for the isotope's tabulated quadrupole moment Q (Stone, IAEA, INDC(NDS)-0833, 2021).", "Spin–orbit coupling is left out, which can move the gradients at and beside Au. In our tests it moved some heavy elements' by next to nothing, and Bi's in Bi₂Se₃ by over half."], "caution": "Some of these results are doubtful; see the notes after them.", "values": {"sites": {"Sc": {"Vzz_1e21_V_per_m2": 0.91, "asymmetry": 0.52, "isotope": "45Sc", "quadrupole_coupling_size_MHz": 4.86, "highest_NQR_line_MHz": 1.01}, "Au": {"Vzz_1e21_V_per_m2": 24.5, "asymmetry": 0.02, "Vzz_axis": "at 86° to its shortest bond (to Sc)", "isotope": "197Au", "quadrupole_coupling_size_MHz": 325, "highest_NQR_line_MHz": 162}}}, "structure": {"cell": {"a": 3.39, "b": 4.503, "c": 5.355, "beta": 103.16}, "sites": [["Sc", "2e", 0.1158, 0.25, 0.2819], ["Au", "2e", 0.4219, 0.25, 0.8205]], "relaxed_in": "r²SCAN", "starting_structure": "a calculated one from the Alexandria database"}, "ground_state": {"method": "r²SCAN", "program": "dft", "energy_above_hull_meV_per_atom": 0, "magnetic_order": "none"}, "notes_on_the_results": {"notes": ["By Löwdin's projections in the DFT code, Au's d orbitals hold 9.58 electrons, and dxy + dx²−y² − (dxz + dyz)/2 − dz² is −0.03, with z along the axis of Vzz. These counts move charge from anions to cations, so they compare only between sites with like neighbours, and to about 0.03 electron. A positive imbalance makes Vzz more positive, but uneven p orbitals, which aren't counted, often outweigh it.", "The gradient at Au is less sure than the known error says. Those of linear gold(I) were 11 to 38% too small, and those of square-planar gold(III) up to 1.9 mm/s off, most of all where the measured one is near zero.", "At Sc, a coarser mesh of k-points may change the gradient by up to a quarter, or by 0.04 × 10²¹ V/m² where it is small."]}, "run_times": {"this_property": ["r²SCAN single point with electric field gradients (4 atoms, 12,672 k-points): 88 s on 16 vCPUs (Intel Xeon).", "r²SCAN single point with electric field gradients on a coarser k-mesh as a check (4 atoms, 4,680 k-points): 2.7 min on 4 vCPUs (Intel Xeon).", "r²SCAN single point (4 atoms, 2,700 k-points): 15 s on 16 vCPUs (AMD EPYC).", "Together these used 38 vCPU-minutes."]}}